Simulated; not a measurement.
{"formula": "RbFeMo2O8", "space_group": "P-3m1", "property": "the electronic and static permittivities, Born charges and optical vibrations at Γ", "method": {"name": "the dielectric response, starting from the crystal as relaxed in BLYP", "program": "our DFT code", "run_in": "BLYP", "as_run": ["Our DFT code calculated the response to a field and the vibrations at Γ by perturbation theory in BLYP, for the relaxed crystal, in its magnetic order and averaged over that order's domains."], "by_quantity": ["birefringence: BLYP, of the electrons alone, at long wavelengths; in size", "refractive index: BLYP, of the electrons alone, at long wavelengths"], "in_general": "Perturbation theory gives the electronic permittivity and, except in most magnets, the Born charges. Where it can't take the ground state's functional, another stands in. Harmonic vibrations give the ions' part. Against measurements, r²SCAN's electronic permittivity was typically 5% off (HSE06's 2%), at worst 31% high or 66% low, and the top frequency 3%. Across 120 crystals, r²SCAN's static permittivity was typically 4% off below 20, and 21% above. Our DFT code gives the electrons' response and force constants. A repeat uses VASP. Our own scripts take slopes where runs give only forces or Berry phases, impose symmetry and sum rules, find the modes, and apply Gonze and Lee's formulas.", "caveats": ["In our tests r²SCAN's ε∞ was 7% above measurement in GaAs, but 29% in Cu₂O, whose band edge has d states."]}, "notes": ["Our DFT code calculated the response to a field and the vibrations at Γ by perturbation theory in BLYP, for the relaxed crystal, in its magnetic order and averaged over that order's domains."], "caution": "Some of these results are doubtful; see the notes after them.", "values": {"electronic_permittivity": 4.09, "static_permittivity": 14.1, "refractive_index": 2.023, "birefringence": 0.319, "lowest_optical_vibration_at_Γ_in_cm⁻¹": 21, "highest_vibration_at_Γ_without_the_longitudinal_shift_in_cm⁻¹": 909, "highest_vibration_at_Γ_with_the_longitudinal_shift_in_cm⁻¹": 912}, "structure": {"cell": {"a": 5.8, "c": 8.036}, "sites": [["Rb", "1a", 0, 0, 0], ["Fe", "1b", 0, 0, 0.5], ["Mo", "2d", "1/3", "2/3", 0.2817], ["O", "2d", "1/3", "2/3", 0.0645], ["O", "6i", 0.1627, 0.8373, 0.3508]], "relaxed_in": "BLYP", "starting_structure": "a calculated one from the Materials Project"}, "notes_on_the_results": {"notes": ["Electronic permittivity ε∞, with the ions held: 4.51 in the plane of a and b and 3.26 along c, with a mean of 4.09. Well below the gap and above the vibrations, the mean gives a refractive index of 2.023, and the birefringence is 0.319, with the lower index for a field along c. In BLYP, whose gaps are usually too narrow, the least direct gap is only 1.15 eV, so the index and the figures that follow from it may be too large. In our tests r²SCAN's ε∞ was 7% above measurement in GaAs, but 29% in Cu₂O, whose band edge has d states.", "Born charges in e, as means over directions: Rb +1.30 (principal values +1.19, +1.19 and +1.53), Fe +5.61 (principal values +3.77, +6.53 and +6.53), Mo +4.39 (principal values +3.43, +4.88 and +4.88), O1 −1.30 (principal values −2.70, −0.60 and −0.60), O2 −2.18 (principal values −5.09, −0.79 and −0.67).", "Static permittivity, with the ions free and the cell held: 17.2 in the plane of a and b and 8.00 along c, with a mean of 14.1. Of the 10.0 that the ions add to the mean, 5.96 comes from the vibration at 182 cm⁻¹ (kinetic energy 79% Fe and 17% O), 1.17 from that at 726 cm⁻¹ (78% O and 21% Mo) and 1.08 from that at 64 cm⁻¹ (81% Rb and 10% Mo). The lowest vibration that adds 0.1 or more is at 41 cm⁻¹ (81% Rb), and adds 0.64. The polar vibrations' mean frequency, weighted by what each adds and taken over inverse squares, is 107 cm⁻¹.", "Optical vibrations at Γ, without the longitudinal shift, run from 21 to 909 cm⁻¹, and number 33. The lowest one's kinetic energy is 80% O and 20% Mo, and the highest one's 97% O. With the field that a long polar wave brings, the highest frequency in any direction is 912 cm⁻¹, and that vibration's kinetic energy is 88% O and 12% Mo."], "on_the_method": {"caveats": ["In BLYP, whose gaps are usually too narrow, the least direct gap is only 1.15 eV, so the index and the figures that follow from it may be too large."]}}, "run_times": {"this_calculation": ["Our DFT code, BLYP DFPT Γ-point phonons, permittivity and Born charges with their ground state (24 atoms, 48 k-points, 96-point k-mesh for the field's response in a reduced basis, spin-polarised): 36 min on 16 vCPUs (AMD EPYC)."]}}